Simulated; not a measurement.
{"material": "amorphous Si₈₈B₁₂ oxynitride with 84% N", "family": "silicate glasses and oxynitrides", "design": {"base": "Si", "second": "B", "second_percent": 12, "third": null, "third_percent": 0, "fourth": null, "fourth_percent": 0, "nitrogen": 84}, "nominal_atomic_percent": {"B": 5.07, "N": 48.5, "O": 9.24, "Si": 37.19}, "method": "One cell of this glass, which learned potentials quenched from the melt and DFT then relaxed. One cell's values scatter about the glass's. Springs kept the hot anions from pairing. So fast a quench leaves more disorder than a real glass has, and the composition may really crystallise or unmix. VASP then calculated the cells in r²SCAN+rVV10 at one k-point, without spin. A cell counts as relaxed if no force is over 0.15 eV/Å. A learned potential proposes how the ions follow a strain or a field, and directions in which it slides are pinned. That can leave one cell's modulus a fifth too high. The moduli are Voigt's averages, an upper bound. Neighbours are counted within 1.32 times the cation's usual distance to its three nearest anions, and their means are over the cations. The mean bond length averages each kind of bond's median. The formation energy is from the elements' crystals and molecules, whose runs had their own cutoff and k-meshes, with no correction. The electrons' responses are plain r²SCAN's. The spectrum is of independent electrons on a finer mesh, with the empty bands raised by HSE06's shift. Tauc's line is fitted where α is 30,000 to 200,000 per cm, and no gap is given where it ends well below the cells' lowest transitions. The index is at 633 nm, from ε∞ in a finite field, with that spectrum's dispersion.", "check_against_measurements": {"summary": "Against measurements on dense films and bulk glasses of oxides and oxynitrides, this method's mean error, and its root-mean-square error in a change, were: density 1% low and 5% (45 cases); Young's modulus 18% low and 21% (29 cases); index 1% high and 3% (34 cases); dielectric constant κ 3% low and 37% (76 cases); Tauc gap 13% low and 23% (31 cases, and 1 with no value). Over amorphous materials of all sorts, they were 1% high and 2% for 50 bond lengths, and 1% high and 13% for 53 coordination numbers. No formation energy or thermal conductivity was compared.", "properties": {"density": {"bar": "met", "least_change_taken_as_resolved": "12%"}, "Young's modulus": {"bar": "missed, with an error in a change of 21% (23% among films), against a bar of 11% and 64% for predicting no change", "least_change_taken_as_resolved": "26%"}, "refractive index": {"bar": "missed, with an error in a change of 4.1% among films, against a bar of 3.5% and 19% for predicting no change", "least_change_taken_as_resolved": "7%"}, "dielectric constant κ": {"bar": "missed, with an error in a change of 37% (45% among films), against a bar of 15% and 90% for predicting no change", "least_change_taken_as_resolved": "45%"}, "Tauc gap": {"bar": "missed, with an error in a change of 23%, against a bar of 9% and 39% for predicting no change", "least_change_taken_as_resolved": "26%"}, "mean bond length": {"bar": "missed, with an error in a change of 2.7% among films, against a bar of 2% and 22% for predicting no change", "least_change_taken_as_resolved": "4%"}, "mean coordination number": {"bar": "missed, with an error in a change of 13% (15% among films), against a bar of 10% and 69% for predicting no change", "least_change_taken_as_resolved": "17%"}}}, "atoms_in_the_cell": {"B": 5, "N": 47, "O": 9, "Si": 36}, "density_g_per_cm3": 2.919, "youngs_modulus_gpa": 218.436, "mean_coordination": 3.951, "mean_bond_length_angstrom": 1.705, "formation_energy_ev_per_atom": -1.286, "bulk_modulus_gpa": 145.724, "shear_modulus_gpa": 87.362, "failures": [], "structure_from_the_learned_potential": {"cubic_cell_side_angstrom": 10.207, "positions_angstrom": {"B": [[9.037, 8.202, 1.055], [8.346, 2.403, 8.459], [9.181, 2.048, 0.414], [4.987, 1.893, 4.226], [2.756, 2.87, 9.853]], "N": [[1.724, 0.653, 1.768], [8.228, 7.436, 4.371], [5.047, 6.276, 6.132], [2.412, 5.496, 7.442], [5.84, 9.671, 7.23], [2.335, 10.102, 4.355], [3.462, 7.039, 3.576], [3.879, 3.789, 9.588], [1.611, 2.624, 7.103], [6.931, 7.185, 7.979], [10.028, 1.049, 5.927], [8.528, 2.969, 9.753], [9.853, 6.727, 6.762], [8.828, 3.084, 7.328], [1.846, 3.65, 0.454], [2.714, 1.486, 9.477], [9.413, 9.055, 2.179], [8.767, 5.542, 8.571], [1.233, 4.069, 2.991], [4.212, 7.517, 8.461], [3.495, 2.317, 3.779], [2.814, 4.753, 4.953], [8.816, 9.126, 7.671], [0.013, 8.982, 5.245], [7.594, 5.249, 6.024], [10.201, 4.189, 5.676], [8.717, 5.0, 3.44], [3.167, 0.118, 7.04], [9.523, 0.683, 0.255], [5.186, 1.175, 5.506], [0.688, 6.44, 4.241], [5.335, 1.727, 8.458], [9.692, 5.114, 0.923], [5.25, 7.025, 1.343], [7.104, 4.83, 1.098], [7.936, 7.293, 1.426], [6.638, 9.402, 2.419], [4.16, 0.448, 1.803], [4.855, 8.762, 4.926], [6.206, 9.19, 9.819], [6.004, 1.918, 3.298], [6.064, 5.963, 3.645], [7.691, 9.877, 4.959], [2.712, 6.486, 0.554], [9.356, 8.25, 9.848], [2.542, 7.572, 6.054], [3.98, 4.842, 2.074]], "O": [[6.016, 4.573, 8.154], [9.739, 2.533, 1.594], [6.49, 1.349, 0.676], [10.106, 0.912, 3.416], [1.507, 7.651, 8.603], [0.758, 0.183, 8.352], [4.079, 3.402, 6.929], [2.892, 9.1, 0.009], [7.813, 1.12, 8.478]], "Si": [[5.788, 8.384, 8.347], [8.992, 9.856, 6.143], [3.109, 4.803, 0.494], [2.311, 6.415, 4.647], [7.592, 5.835, 4.428], [8.031, 8.963, 3.42], [3.234, 9.293, 5.57], [0.657, 0.213, 4.659], [4.985, 7.053, 4.532], [8.44, 4.642, 9.99], [9.609, 9.793, 9.078], [6.46, 0.723, 9.396], [10.196, 2.631, 6.424], [2.022, 1.084, 7.932], [2.925, 0.388, 0.589], [4.764, 0.824, 7.121], [8.672, 7.41, 8.314], [5.776, 5.437, 1.956], [6.467, 8.254, 1.145], [9.014, 4.825, 6.952], [3.723, 6.643, 7.095], [2.594, 3.983, 6.558], [4.928, 3.382, 8.33], [9.777, 7.413, 5.091], [0.5, 3.841, 1.463], [6.422, 5.795, 7.114], [5.862, 0.803, 2.103], [0.032, 0.371, 1.857], [2.941, 0.851, 3.005], [3.704, 6.696, 1.943], [8.415, 5.687, 1.887], [1.278, 6.812, 7.26], [2.926, 3.868, 3.463], [6.084, 9.885, 5.501], [0.106, 4.802, 4.099], [2.853, 7.688, 9.52]]}}, "structure_relaxed_by_dft": {"cubic_cell_side_angstrom": 10.203, "positions_angstrom": {"B": [[9.04, 8.203, 1.058], [8.335, 2.398, 8.455], [9.157, 2.04, 0.41], [5.0, 1.899, 4.245], [2.756, 2.869, 9.842]], "N": [[1.725, 0.642, 1.762], [8.215, 7.43, 4.38], [5.045, 6.282, 6.128], [2.402, 5.495, 7.432], [5.834, 9.659, 7.223], [2.335, 10.097, 4.352], [3.451, 7.047, 3.566], [3.882, 3.796, 9.579], [1.615, 2.626, 7.098], [6.934, 7.177, 7.98], [10.032, 1.048, 5.929], [8.509, 2.965, 9.748], [9.848, 6.728, 6.761], [8.83, 3.079, 7.33], [1.838, 3.652, 0.437], [2.728, 1.487, 9.473], [9.411, 9.059, 2.187], [8.772, 5.533, 8.564], [1.228, 4.064, 2.985], [4.213, 7.509, 8.461], [3.485, 2.319, 3.783], [2.817, 4.757, 4.951], [8.826, 9.119, 7.671], [0.011, 8.979, 5.24], [7.59, 5.244, 6.019], [10.189, 4.177, 5.668], [8.711, 5.001, 3.434], [3.166, 0.11, 7.043], [9.499, 0.674, 0.259], [5.192, 1.181, 5.52], [0.681, 6.432, 4.245], [5.335, 1.727, 8.463], [9.686, 5.107, 0.915], [5.25, 7.024, 1.353], [7.101, 4.842, 1.09], [7.935, 7.298, 1.422], [6.636, 9.401, 2.416], [4.163, 0.461, 1.806], [4.852, 8.759, 4.915], [6.193, 9.187, 9.815], [5.992, 1.911, 3.303], [6.058, 5.945, 3.646], [7.69, 9.868, 4.956], [2.705, 6.488, 0.544], [9.362, 8.241, 9.85], [2.543, 7.575, 6.046], [3.976, 4.846, 2.067]], "O": [[6.033, 4.564, 8.153], [9.742, 2.523, 1.583], [6.507, 1.348, 0.683], [10.118, 0.926, 3.42], [1.508, 7.662, 8.593], [0.755, 0.202, 8.362], [4.087, 3.404, 6.925], [2.912, 9.1, 0.009], [7.81, 1.109, 8.471]], "Si": [[5.789, 8.374, 8.344], [8.987, 9.859, 6.144], [3.102, 4.804, 0.484], [2.308, 6.416, 4.64], [7.585, 5.824, 4.428], [8.026, 8.96, 3.419], [3.236, 9.29, 5.57], [0.659, 0.212, 4.662], [4.984, 7.048, 4.522], [8.427, 4.638, 9.98], [9.611, 9.784, 9.078], [6.456, 0.719, 9.399], [10.193, 2.627, 6.431], [2.027, 1.086, 7.929], [2.935, 0.39, 0.59], [4.764, 0.822, 7.13], [8.674, 7.402, 8.311], [5.773, 5.433, 1.96], [6.458, 8.252, 1.142], [9.008, 4.814, 6.944], [3.721, 6.641, 7.091], [2.598, 3.983, 6.554], [4.934, 3.382, 8.328], [9.77, 7.41, 5.094], [0.501, 3.84, 1.454], [6.419, 5.79, 7.109], [5.865, 0.81, 2.109], [0.03, 0.382, 1.86], [2.939, 0.851, 3.004], [3.695, 6.701, 1.935], [8.421, 5.693, 1.881], [1.273, 6.81, 7.258], [2.919, 3.866, 3.465], [6.083, 9.881, 5.493], [0.098, 4.791, 4.092], [2.852, 7.691, 9.513]]}}, "run_times": ["melt and quench on the learned potential PET-MAD-S 1.6 (with VASP's single points, to correct its pressure), 6 runs (97 atoms): 4,244 to 4,569 s each on 4 vCPUs (Intel Xeon).", "r²SCAN+rVV10 relaxation in VASP, 6 runs (97 atoms): 180 to 507 s each on 16 vCPUs (AMD EPYC, Intel Xeon).", "r²SCAN response to a field in VASP, 4 runs (97 atoms): 444 to 720 s each on 16 vCPUs (AMD EPYC, Intel Xeon).", "r²SCAN+rVV10 force constants in VASP, 4 runs (97 atoms): 368 to 619 s each on 16 vCPUs (AMD EPYC).", "r²SCAN+rVV10 elastic constants in VASP, 6 runs (97 atoms): 408 to 683 s each on 16 vCPUs (AMD EPYC, Intel Xeon).", "HSE06 levels in VASP, 4 runs (97 atoms): 65 to 130 s each on 16 vCPUs (AMD EPYC, Intel Xeon).", "r²SCAN optical spectrum in VASP, 4 runs (97 atoms): 202 to 447 s each on 16 vCPUs (AMD EPYC, Intel Xeon)."]}